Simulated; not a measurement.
{"formula": "Co3CdN", "space_group": "Pm-3m", "property": "magnetic moments under pressure", "method": {"name": "r²SCAN, from cells of slightly less and more volume with the shape and atoms relaxed, at 0 K", "program": "dft", "known_error": "In our tests of r²SCAN on three strongly magnetic metals, the net moment's fall with pressure was within 12% of the measured one in two of them, but three times too small in YFe₂, and in 29 crystals whose d ln m/d ln V was 1 or more, another meta-GGA found no magnetic order in half, and typically differed by a factor of two in the rest."}, "notes": ["The remaining notes are on the crystal's structure and ground state.", "r²SCAN can give a metal moments that are too large, or that the real one lacks, and can choose the wrong order.", "r²SCAN puts the magnetic metals Cr, Fe and Co too low in energy beside many of their compounds, so this crystal's energy above the hull may be too high."], "values": {"log_moment_slope_with_log_volume": 1.06, "hydrostatic_bulk_modulus_GPa": 197}, "structure": {"cell": {"a": 3.822}, "sites": [["Co", "3c", 0, 0.5, 0.5], ["Cd", "1a", 0, 0, 0], ["N", "1b", 0.5, 0.5, 0.5]], "relaxed_in": "r²SCAN", "starting_structure": "a measured one from the Crystallography Open Database"}, "ground_state": {"method": "r²SCAN", "program": "dft", "energy_above_hull_meV_per_atom": 77, "magnetic_order": "ferromagnetic"}, "notes_on_the_results": {"notes": ["With 2% less and more volume (steps of 0.02 in ln V), and the shape and atoms relaxed, in the same magnetic order, the pressure changes by +4.22 and −3.68 GPa, which is a bulk modulus of 197 GPa.", "The integral of the spin density's size, which is 0.88 μB per atom, changes by −1.70% when squeezed and by +2.54% when stretched, so d ln m/d ln V is 1.06. The net moment changes by −0.055 and +0.086 μB per formula unit."]}, "run_times": {"this_property": ["r²SCAN relaxation in a fixed cell, 3 runs (5 atoms, 1,458 k-points, spin-polarised, 1 step): 11 s each on 4 vCPUs (AMD EPYC), summing to 33 s."]}}